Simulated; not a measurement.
{"material": "A free film of polar orthorhombic (Pca2₁) Hf0.5Zr0.5O2 with (010) faces, 6 layers of cations thick, with its lattice free, bare", "series": ["A free film of polar orthorhombic (Pca2₁) Hf0.5Zr0.5O2 with (010) faces, 6 layers of cations thick, bare. What changes is the strain.", "A free film of a compound in the phase polar orthorhombic (Pca2₁) with (010) faces, 6 layers of cations thick, with its lattice free, bare. What changes is the compound.", "A free film of Hf0.5Zr0.5O2 with faces that come from the fluorite cube's {100}, 6 layers of cations thick, with its lattice free, bare. What changes is the phase and its face.", "A free film of polar orthorhombic (Pca2₁) Hf0.5Zr0.5O2 with (010) faces, with its lattice free, bare. What changes is the thickness."], "method": "Plane-wave PAW DFT in VASP 6.6.1, with static nuclei and a 600 eV cutoff, on a neutral periodic film of Zr6Hf6O24 with 14 Å of vacuum and a dipole correction. It was cut from the crystal's r²SCAN+rVV10 structure (indexed on a cell of 5.248, 5.039 and 5.061 Å at 90.0°, 90.2° and 90.0°), with a face of 5.061 × 5.248 Å at 90.2°. Hf and Zr fill alternate planes, which cross the film. Energies are on a 2×2 k-mesh that is shifted off Γ. Levels are on a 2×2 one with Γ, which can miss a band's edge, and so are HSE06's energies, as differences from r²SCAN+rVV10's. One-shot HSE06 is HSE06's energy and levels on r²SCAN+rVV10's orbitals, without self-consistency. There is no vibrational energy, substrate or electrode. It began as the film that was found at that lattice with the help of the learned potential PET-MAD, whose search is in its own record, and r²SCAN+rVV10 then relaxed its atoms and its face's cell, with steps from PET-MAD. Areas are those before that, and its bonds are compared with the crystal's with that strain undone. Every atom was free, with no symmetry. The other functionals' values are single points on that structure and on its crystal's. By our own marks, a film keeps its phase if at most a twentieth of its middle layers' bonds break, as few are new, and as vectors they lie within 0.35 Å of the crystal's on average. A bond that moves by over 1.2 Å counts as broken.", "known_errors": ["r²SCAN+rVV10's bare surface energies, as means over Wulff shapes, against 17 measured on oxides, nearly all by calorimetry on powders: 28% off on average (our mark is 25%), and 7 are too large in size; the changes between them are 79% off (mark 50%), and 37 of 49 go the right way. This missed our marks. The measurements disagree too: monoclinic ZrO2 has 3.45 J/m² by its heat of solution (Radha et al., 2009), and 1.93 by that of adsorbing water (Drazin and Castro, 2015).", "r²SCAN+rVV10's shifts of the outer atoms, against 18 from diffraction on TiO2, Al2O3, MgO and ZnO: 64% off on average (our mark is 40%), and 12 are too large in size; 16 of 18 have the right sign. This missed our marks.", "The crystals' ionisation energies in HSE06, one-shot or self-consistent, against 9 from photoemission on oxides and GaN: 7% off on average (our mark is 10%), and 3 are too large in size; the changes between them are 71% off (mark 50%), and 24 of 27 go the right way. This missed our marks.", "A search with twice the effort, from another seed, found a lower form, by over 0.02 J/m², in 0 of 40 bare films that keep their phase. The largest gain was 0.00 J/m², or 0% of their mean surface energy.", "The records give the forms so found, but a film with no such start may have missed as much.", "In PBEsol, Quantum ESPRESSO's energies for each area differ from VASP's by 1.1% on average, in 82 of our bare films.", "On average over the 306 of our bare Hf0.5Zr0.5O2 films that had both, one-shot HSE06 differs from self-consistent HSE06 by 0.2% in the energy for each area, +0.05 eV (+0.6%) in the ionisation energy and +0.13 eV (+2.4%) in the gap."], "doubts": ["Some of these results are doubtful; see the notes after them."], "thickness_at_the_crystal's_density_nm": 1.51, "r²SCAN+rVV10_phase": "Of the 40 bonds that its middle has as cut, it has broken 0, and it has made 0 new. As vectors they lie 0.05 Å from the crystal's. The coordination there is 6.9. So it keeps its phase.", "energies": {"about": "The film's energy over that of its crystal, for the area of its two faces, so it's their mean.", "surface_energy_J_per_m2": {"r²SCAN+rVV10": 2.185, "r²SCAN": 1.94, "PBEsol": 1.79, "LDA": 2.02, "one-shot HSE06": 1.812, "HSE06": 1.808, "spread_as_percent_of_the_main_value": 18}, "the_compound's_usual_phase": "monoclinic (P2₁/c)", "the_film's_energy_over_that_phase's_crystal_meV_per_cation": {"r²SCAN+rVV10": 642.4, "r²SCAN": 590.6, "PBEsol": 549.8, "LDA": 601.3, "one-shot HSE06": 566.9, "HSE06": 566.1}, "its_own_crystal's_part_of_that_meV_per_cation": {"r²SCAN+rVV10": 38.7, "r²SCAN": 54.6, "PBEsol": 55.2, "LDA": 43.3, "one-shot HSE06": 66.1, "HSE06": 66.5}}, "r²SCAN+rVV10_stress": {"principal_strains_percent": [1.12, -0.7], "energy_gained_by_freeing_the_lattice_meV_per_cation": 4.6}, "r²SCAN+rVV10_polarisation": {"cations'_mean_shift_against_the_anions_along_x_y_and_the_normal_A": {"in_the_crystal": [-0.288, 0.015, 0.0], "in_the_film's_middle": [-0.293, 0.012, 0.0]}, "about_that_shift": "The film's is the crystal's, plus the mean change in each middle cation's offset from the centre of the 8 anions that are its nearest in the unstrained crystal.", "that_shift_in_the_middle_along_the_crystal's_as_percent_of_it": 102}, "levels_eV": {"the_top's_vacuum_over_the_bottom's": {"r²SCAN+rVV10": 0.0, "r²SCAN": 0.0, "PBEsol": 0.0, "LDA": 0.0, "HSE06": 0.0}, "about_the_edges": "Against the vacuum beside each face. The film's own edges are its last filled and first empty levels, wherever in the film they lie. The crystal's edges are those of the bulk, placed by the mean potential at the middle layers' cations, so they leave out surface states and confinement.", "the_film's_own_edges": {"r²SCAN+rVV10": {"top": {"ionisation_energy": 7.45, "electron_affinity": 3.29}, "bottom": {"ionisation_energy": 7.45, "electron_affinity": 3.29}, "gap": 4.16}, "one-shot HSE06": {"top": {"ionisation_energy": 8.2, "electron_affinity": 2.87}, "bottom": {"ionisation_energy": 8.2, "electron_affinity": 2.87}, "gap": 5.33}, "HSE06": {"top": {"ionisation_energy": 8.17, "electron_affinity": 2.95}, "bottom": {"ionisation_energy": 8.17, "electron_affinity": 2.95}, "gap": 5.23}}, "the_crystal's_edges": {"r²SCAN+rVV10": {"top": {"ionisation_energy": 7.81, "electron_affinity": 3.24}, "bottom": {"ionisation_energy": 7.81, "electron_affinity": 3.24}, "gap": 4.57}, "one-shot HSE06": {"top": {"ionisation_energy": 8.56, "electron_affinity": 2.77}, "bottom": {"ionisation_energy": 8.57, "electron_affinity": 2.77}, "gap": 5.8}, "HSE06": {"top": {"ionisation_energy": 8.57, "electron_affinity": 2.86}, "bottom": {"ionisation_energy": 8.57, "electron_affinity": 2.86}, "gap": 5.71}}}, "r²SCAN+rVV10_structure": {"about": "Coordinations are Hoppe's effective ones, with their weighted bond lengths. An anion's charge is Bader's, with its hydrogens'. A face's anions are those down to 1.2 Å under its outer layer of cations.", "space_group_within_0.05_A": "Pc", "its_cut_leaves_two_like_faces": true, "the_crystal": {"coordination": 6.8, "bond_A": 2.139, "bader_charge_e": 2.67, "anions": ["4 O on 3 cations at 2.11 Å, -1.33 e", "4 O on 4 cations at 2.18 Å, -1.34 e"]}, "layers_of_cations_from_the_top": {"coordination": [5.4, 6.8, 6.9, 6.9, 6.8, 5.4], "bond_A": [2.08, 2.138, 2.146, 2.146, 2.138, 2.08], "bader_charge_e": [2.58, 2.66, 2.67, 2.67, 2.66, 2.58]}, "spacings_between_them_A": [2.261, 2.701, 2.324, 2.701, 2.261], "their_changes_from_the_crystal's_percent": [-3.5, 0.2, -0.8, 0.2, -3.5], "each_face's_anions_and_any_foreign_ones_inside": {"top": ["2 O on 2 cations at 1.98 Å, -1.22 e", "2 O on 4 cations at 2.23 Å, -1.37 e"], "bottom": ["2 O on 2 cations at 1.98 Å, -1.22 e", "2 O on 4 cations at 2.23 Å, -1.37 e"]}, "cell_A": [[5.118, 0.002, 0.0], [-0.017, 5.211, 0.0], [0.0, 0.0, 28.3]], "fractional_positions": {"O": "0.3961 0.8333 0.7519; 0.8974 0.6510 0.7515; 0.4748 0.2696 0.6874; 0.9788 0.2301 0.6873; 0.9899 0.7529 0.6659; 0.4871 0.7476 0.6659; 0.6015 0.1248 0.6028; 0.1049 0.3680 0.6020; 0.1120 0.8704 0.5752; 0.6088 0.6225 0.5744; 0.4873 0.2618 0.5077; 0.9910 0.2388 0.5076; 0.9910 0.7388 0.4924; 0.4873 0.7618 0.4923; 0.6087 0.1225 0.4256; 0.1119 0.3703 0.4248; 0.1049 0.8679 0.3980; 0.6014 0.6247 0.3972; 0.4869 0.2475 0.3341; 0.9898 0.2529 0.3341; 0.9786 0.7301 0.3127; 0.4747 0.7695 0.3126; 0.8972 0.1509 0.2485; 0.3960 0.3331 0.2481", "Zr": "0.7189 0.9302 0.7181; 0.7329 0.4558 0.6363; 0.7401 0.9649 0.5412; 0.7400 0.4648 0.4588; 0.7328 0.9557 0.3637; 0.7187 0.4301 0.2819", "Hf": "0.2176 0.5616 0.7147; 0.2342 0.0432 0.6367; 0.2401 0.5364 0.5409; 0.2401 0.0364 0.4591; 0.2341 0.5431 0.3633; 0.2175 0.0615 0.2853"}}, "notes_on_the_results": {"doubts": ["It isn't the lowest form, as even at the crystal's own lattice a film that we count as having left this phase lies 0.38 J/m² lower in r²SCAN+rVV10."]}, "run_times": ["a crystal's r²SCAN+rVV10 relaxation in VASP, with steps from PET-MAD, 2 runs (12 atoms): 255 to 281 s each on 16 vCPUs (AMD EPYC, Intel Xeon).", "a search of the faces with the learned potential PET-MAD, 2 runs (36 atoms): 166 to 214 s each on 16 vCPUs (AMD EPYC, Intel Xeon).", "a film's r²SCAN+rVV10 relaxation in VASP, with steps from PET-MAD, 6 runs (36 atoms): 523 to 1,579 s each on 16 vCPUs (AMD EPYC, Intel Xeon).", "relaxations with the learned potential PET-MAD, 7 runs (36 atoms): 29 to 117 s each on 8 vCPUs (AMD EPYC, Intel Xeon).", "a film's single points in VASP, in r²SCAN+rVV10, r²SCAN, PBEsol and the LDA, with Bader's charges by critic2 (36 atoms): 719 s on 16 vCPUs (AMD EPYC).", "a film's one-shot HSE06 single point in VASP, after one in r²SCAN+rVV10 (36 atoms): 390 s on 16 vCPUs (Intel Xeon).", "a film's HSE06 single point in VASP, after one in r²SCAN+rVV10 (36 atoms): 2,119 s on 32 vCPUs (Intel Xeon).", "a crystal's single points in VASP, in r²SCAN+rVV10, r²SCAN, PBEsol and the LDA, with Bader's charges by critic2 (12 atoms): 218 s on 8 vCPUs (AMD EPYC).", "a crystal's one-shot HSE06 single point in VASP, after one in r²SCAN+rVV10, 3 runs (12 atoms): 122 to 210 s each on 8 vCPUs (AMD EPYC).", "a crystal's HSE06 single point in VASP, after one in r²SCAN+rVV10 (12 atoms): 890 s on 16 vCPUs (AMD EPYC).", "a crystal's single points in VASP, in r²SCAN+rVV10, r²SCAN, PBEsol and the LDA, with Bader's charges by critic2, 2 runs (12 atoms): 169 to 322 s each on 16 vCPUs (AMD EPYC).", "a crystal's HSE06 single point in VASP, after one in r²SCAN+rVV10, 2 runs (12 atoms): 929 to 1,161 s each on 32 vCPUs (AMD EPYC)."]}